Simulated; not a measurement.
{"formula": "RbNa2NpBr6", "space_group": "R3", "property": "refractive index and optical absorption", "method": {"name": "r²SCAN+rVV10 by independent particles, moved to HSE06's gap, without excitons, local fields, phonons or spin–orbit coupling", "program": "dft", "known_error": "We have no test on magnets, and in our tests on 54 other crystals with direct gaps over 1.2 eV, it missed the refractive index measured below the gap by 3% on average."}, "notes": ["In a magnet one shift for all transitions is crude, and those within an ion's own shell, which colour many such crystals, are missing. With Np, spin–orbit coupling could lower the edge by anything from almost nothing to about 1.2 eV, and no value from this spectrum is corrected for that. If p, d or f levels of Np form a band edge, spin–orbit coupling mixes them, which can brighten a weak or forbidden transition, though not one that parity forbids, and can shrink the spread between polarisations. r²SCAN+rVV10 misplaces the f levels of Np, so the transitions from or to them are unreliable.", "Spin–orbit coupling, which is left out, splits a partly filled f shell, and may change the gap and this spectrum markedly.", "The onsets share the error of HSE06's gap. We have no test on such magnets, and in our tests on four magnetic dioxides of actinides HSE06 missed the measured gap by 0.3 eV on average.", "The remaining notes are on the crystal's structure and ground state.", "A partly filled 5f shell has several states in r²SCAN, and a calculation can end in one that is up to 0.1 eV per atom above the lowest, with another gap and another ranking of the magnetic orders.", "The ground state's moments on neptunium are the spins alone, without the orbital moments that spin–orbit coupling brings. The real moments on neptunium, and their order, may be quite different, or they may vanish.", "r²SCAN puts the filled 5f levels of neptunium too high and the empty ones too low, so the real gap may be much wider than r²SCAN's, as it was by 1.5 to 2 eV in our tests of three dioxides.", "r²SCAN+rVV10 can choose the wrong magnetic order, or give one to a crystal that really has none."], "caution": "The crystal's structure or ground state is in some doubt; see the notes after the results.", "structure": {"cell": {"a": 7.538, "c": 20.601}, "sites": [["Rb", "3a", 0, 0, 0], ["Na", "3a", 0, 0, 0.2042], ["Na", "3a", 0, 0, 0.7196], ["Np", "3a", 0, 0, 0.5262], ["Br", "9b", 0.0032, 0.3283, 0.1222], ["Br", "9b", 0.0922, 0.7463, 0.2863]], "relaxed_in": "r²SCAN+rVV10", "starting_structure": "a calculated one from the Alexandria database"}, "values": {"refractive_index_at_long_wavelengths": 1.69, "electronic_permittivity": 2.85, "refractive_index_at_589_nm": 1.71, "refractive_index_at_589_nm_by_polarisation": {"across c": 1.71, "along c": 1.72}, "birefringence_at_long_wavelengths": 0.015, "birefringence_at_589_nm": 0.019, "abbe_number": 38, "onset_of_direct_absorption_at_1_per_μm_eV": 5.02, "onset_above_band_gap_eV": 1.21, "onset_of_direct_absorption_at_10_per_μm_eV": 5.17, "direct_absorption_at_589_nm_per_μm": 0, "efficiency_of_an_ideal_solar_cell_0.5_μm_thick_by_direct_absorption_percent": 0.0}, "ground_state": {"method": "r²SCAN+rVV10", "program": "dft", "energy_above_hull_meV_per_atom": 56, "magnetic_order": "ferromagnetic", "kind_of_order_is_decided_in_this_method": false}, "notes_on_the_results": {"notes": ["Every transition is moved up by 1.87 eV, which makes the least direct gap 3.81 eV, as in HSE06. That is also its band gap.", "The transition across r²SCAN+rVV10's least direct gap, at Γ, is forbidden or nearly so: its Kane energy 2|p|²/m is under 0.01 eV. No transition at that point up to 3.0 eV higher has a mean Kane energy of 1 eV.", "Direct absorption that is under 1 per μm, but can still matter in a thick piece, begins at the least direct gap of 3.81 eV.", "Some polarisation reaches 1 per μm at 5.00 eV, and at 5.12 eV all of them do, a spread of 0.12 eV. By axis, it is first reached at 5.12 eV across c and 5.00 eV along c.", "Up to 11 eV, the mean ε₂, smoothed by 0.1 eV, has peaks of 1.4 at 5.4 eV, 0.37 at 6.1 eV, 3.1 at 8.1 eV and 4.6 at 9.8 eV.", "The remaining notes are on the crystal's structure and ground state.", "The magnetic order is undecided, since the lowest states are too close to rank with confidence. The spins lie 7.5 Å or more apart and hardly couple, so they would be paramagnetic at all but the lowest temperatures."]}, "run_times": {"this_property": ["HSE06 single point with band energies, 2 runs (10 atoms, 25 k-points, bands at 4 k-points, spin-polarised): 99 s to 5.9 min each on 16 vCPUs.", "PBEsol+U single point, 3 runs (10 atoms, 2×2×2 k-mesh, spin-polarised): 8 to 84 s each on 4 vCPUs (Intel Xeon), summing to 2.0 min.", "PBEsol+U search for the lowest filling of the orbitals (10 atoms, 2×2×2 k-mesh, spin-polarised, light settings): 73 s on 4 vCPUs (Intel Xeon).", "r²SCAN+rVV10 single point with independent-particle optics, 2 runs (10 atoms, 128 k-points, spin-polarised): 37 s (1 k-point for the optics, 33 empty bands) and 5.3 min (71 empty bands, k·p interpolation between the k-points) on 16 vCPUs.", "Together these used 3.8 vCPU-hours."]}}